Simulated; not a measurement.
{"formula": "La2AgZn", "space_group": "Fm-3m", "property": "optical response and colour of a metal", "method": {"name": "r²SCAN", "program": "dft", "known_error": "In our tests on 21 metals, its reflectance near 633 nm missed the measured one by 4 percentage points in the median, but by 19 to 28 in copper, TiN and AuAl₂, and in an earlier test by 38 in VN."}, "notes": ["The spectrum is that of independent particles, without local fields or spin–orbit coupling. The free electrons' damping isn't calculated, but taken as 0.1 eV. The transitions between bands are smeared by 0.1 eV, and their lifetimes, which would smooth peaks and dips, are left out.", "A reflectance is a flat surface's at normal incidence, and the colour is that of its mirror reflection in daylight. They and ε are means over polarisations. The film is free-standing and has that mean ε, and the sunlight is AM1.5G. The sphere is far smaller than the wavelength, and a value for a range is a mean over photon energy. The dip is the lowest clear local minimum from 390 to 750 nm, and its place is only rough.", "r²SCAN puts the filled d bands of Ag too high, so any transitions from them begin too low, in a true metal by some tenths of an eV. r²SCAN misplaces the f levels of La, so the transitions from or to them are unreliable.", "The lowest plasmon is taken as the first energy at which ε₁ rises through zero with an ε₂ under 2, or under 5 if that zero is sharp. The strongest peak of energy loss can lie far higher."], "caution": "The crystal's structure or ground state is in some doubt; see the notes after the results.", "structure": {"cell": {"a": 7.586}, "sites": [["La", "8c", 0.25, 0.25, 0.25], ["Ag", "4a", 0, 0, 0], ["Zn", "4b", 0.5, 0.5, 0.5]], "relaxed_in": "r²SCAN", "starting_structure": "a calculated one from the Materials Project"}, "values": {"unscreened_plasma_energy_of_free_electrons_eV": 4.36, "lowest_plasmon_eV": 4.79, "interband_onset_eV": null, "width_of_clear_window_above_plasmon_eV": 0.0, "reflectance_percent": {"450 nm": 54, "550 nm": 57, "633 nm": 56, "650 nm": 56}, "permittivity_at_633_nm": {"ε1": -4.4, "ε2": 16}, "dip_in_reflectance": {"wavelength_nm": 580, "reflectance_percent": 54}, "interband_ε2": {"0.5 eV": 41, "0.75 eV": 30, "1 eV": 24, "1.25 eV": 27, "1.5 eV": 21, "2 eV": 16, "3 eV": 6.9, "5 eV": 7.8}, "plasmonic_quality_−ε1/ε2_at_633_nm": 0.27, "colour_CIELAB": {"L*": 81, "a*": -6, "b*": 2, "C*": 6}, "sunlight_absorbed_by_an_opaque_piece_percent": 40, "daylight_through_a_10_nm_film_percent": 27, "absorption_of_a_small_sphere_in_water_um2_per_um3": {"400 to 700 nm": 25, "700 to 1350 nm": 6.3}, "mean_interband_ε2_from_800_to_2500_nm": 28}, "ground_state": {"method": "r²SCAN", "program": "dft", "energy_above_hull_meV_per_atom": 19, "magnetic_order": "none", "kind_of_order_is_decided_in_this_method": false}, "notes_on_the_results": {"notes": ["The mean ε₁ first rises through zero at 3.76 eV, but with an ε₂ of 6.1 that is too damped to count as a plasmon. The lowest zero that is sharp, or has little loss, is the plasmon at 4.79 eV.", "Up to 8 eV, the mean ε₂ of the transitions between bands has local peaks of 8.9 at 4.1 eV and 7.8 at 5.0 eV. It is already over 1 at 0.3 eV, the lowest energy that is looked at, so no onset is given. It is over 1 at the plasmon, so no clear window, in which it would stay under 1, opens there.", "Between 0.5 and 5 eV, a small sphere of it in water absorbs with its most prominent peak at 4.72 eV, where its cross-section for each volume is 77 μm² per μm³ and ε is −0.72 + 5.0i. The sphere's plasmon needs ε₁ near −3.5 and a small ε₂.", "The remaining notes are on the crystal's structure and ground state.", "Another structure of this formula, one built by analogy with a form of Tb₂AgZn, in space group P4/mmm, lies 16 meV per atom below the crystal.", "The magnetic order is undecided, since the lowest states are too close to rank with confidence."]}, "run_times": {"this_property": ["r²SCAN single point with independent-particle optics (4 atoms, 8×8×8 k-mesh, 84 bands, k·p interpolation between the k-points): 26 s on 4 vCPUs (AMD EPYC)."]}}